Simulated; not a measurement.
{"formula": "Co2CrAl", "space_group": "Fm-3m", "property": "phonon-limited electrical resistivity", "method": {"name": "Harmonic phonons and their coupling to each spin's electrons by linear response in PBEsol, without spin–orbit coupling, and then the Boltzmann equation with the spins held in the ground state's order, whose result our own script scales to the converged plasma energies", "program": "dft", "known_error": "It leaves out magnons and disorder of the spins, and in our tests it gave 0.24 to 0.79 times the measured resistivities of seven magnets that are ordered at 300 K, and Fe's current a polarisation of 21%, against 77% measured in a film (arXiv:2412.20531)."}, "notes": ["The mesh of phonons stands for a supercell 12 Å wide.", "The current is shared between the spins by Ziman's formula, as if only phonons scattered, and no collision flipped a spin.", "Magnons and disorder of the spins are left out. They add to the resistivity and mix the two spins' currents, the more so the nearer the ordering temperature is, which isn't calculated here.", "A magnet's phonons are interpolated plainly, with no correction from the mesh for the Fermi surface, which can put λ a fifth or more off.", "These numbers are for spins that are held in order, which can itself make directions differ. If the real crystal orders only below 300 K, or not at all, then at 300 K its current isn't polarised, and any disordered moments may scatter more than the phonons do.", "It's in PBEsol since we don't run r²SCAN's linear response on magnets.", "The remaining notes are on the crystal's structure and ground state.", "r²SCAN puts the magnetic metals Cr, Fe and Co too low in energy beside many of their compounds, so one that has been made can seem unstable, most of all where that element is among its competing phases.", "r²SCAN can give a metal moments that are too large, or that the real one lacks, and can choose the wrong order."], "caution": "Some of these results are doubtful; see the notes after them.", "structure": {"cell": {"a": 5.665}, "sites": [["Co", "8c", 0.25, 0.25, 0.25], ["Cr", "4a", 0, 0, 0], ["Al", "4b", 0.5, 0.5, 0.5]], "relaxed_in": "r²SCAN", "starting_structure": "a calculated one from the Materials Project"}, "values": {"resistivity_300K_microohm_cm": 120, "current_weighted_mean_free_path_300K_nm": 1.8, "currents_spin_polarisation_towards_the_majority_percent": 100, "carriers_by_spin": {"majority": {"plasma_energy_eV": 2.5, "states_at_fermi_level_per_eV_per_atom": 1.29, "electron_phonon_coupling_lambda": 0.57, "transport_electron_phonon_coupling": 0.78}, "minority": {"has_next_to_no_states_at_fermi_level": true}}}, "measured": ["Measured: resistivity 57 μΩ cm (L2_1, polycrystal, annealed 1100 K)."], "ground_state": {"method": "r²SCAN", "program": "dft", "energy_above_hull_meV_per_atom": 74, "magnetic_order": "ferromagnetic"}, "notes_on_the_results": {"notes": ["The values aren't for the structure given, but for the one to which it relaxes again in PBEsol, where its volume is 1.4% smaller. The moments within its atoms' spheres are 9% below the ground state's, and its net moment is 3.00 μB per formula unit, against the ground state's 3.00.", "The mean free path is so short that a real crystal's resistivity would begin to saturate.", "Any mean free path isn't scaled to the converged plasma energies, and its convergence wasn't checked. With an eighth of the points on the mesh for the Fermi surface, the resistivity differs by 2%. For a spin that carries much of the current, the density of states on the mesh for the Fermi surface is 5% above the converged one, so λ is probably about as much too high. The phonons' own mesh wasn't refined. The phonons were calculated directly at none of the wavevectors that would double the primitive cell, so an instability there could be missed."]}, "run_times": {"this_property": ["PBEsol single point (4 atoms, 6×6×6 k-mesh, spin-polarised): 4 s on 4 vCPUs (Intel Xeon).", "PBEsol relaxation, 2 runs (4 atoms, spin-polarised): 6 s (9×9×9 k-mesh, 5 steps) and 12 s (17×17×17 k-mesh, 4 steps) on 4 vCPUs (Intel Xeon).", "PBEsol DFPT electron–phonon coupling with its ground state and Boltzmann resistivity (4 atoms, 9×9×9 k-mesh, 3×3×3 q-mesh, 24×24×24 fine k- and q-mesh, spin-polarised): 5.1 min on 16 vCPUs (Intel Xeon).", "Together these used 83 vCPU-minutes."]}}